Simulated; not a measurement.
{"formula": "HgC4N2H4Cl2", "space_group": "Imma", "property": "effective masses", "method": {"name": "r²SCAN+rVV10 without spin–orbit coupling or phonons, as the bare bands' conductivity masses, averaged over each edge's carriers at 300 K", "program": "The DFT code and BoltzTraP2 26.3.1", "known_error": "In our tests against HSE06 with spin–orbit coupling, r²SCAN's mean masses were 8% off for the electrons of 12 semiconductors and 13% off for the holes of nine, which were mostly too light."}, "notes": ["A carrier's mass is the harmonic mean over directions.", "The distance to the next band is the least at one k-point, among the states within 0.1 eV of the edge.", "Spin–orbit coupling on its heavy atoms can change the masses markedly.", "Coordinates of k are in the reciprocal axes of the conventional cell.", "The remaining notes are on the crystal's structure and ground state.", "Another structure of this formula may hold other molecules, as an isomer does, and then isn't a form of the same compound.", "The gap in r²SCAN+rVV10 is typically 20 to 30% too narrow, by our tests."], "caution": "Some of these results are doubtful; see the notes after them.", "values": {"electron_mass_mₑ": 3.0, "electron_masses_by_direction_mₑ": {"along a": 2.0, "along b": 2.2, "along c": 18}, "electron_density_of_states_mass_mₑ": 5.5, "effective_density_of_conduction_states_at_300_K_per_cm3": 3.2e+20, "conduction_bottom_at": "zone-boundary point k = (0.5, 0, 0.5)", "distance_to_the_next_conduction_band_eV": 0.49, "hole_mass_mₑ": 1.9, "hole_masses_by_direction_mₑ": {"along b": 0.97, "along a": 2.1, "along c": 10}, "hole_density_of_states_mass_mₑ": 4.8, "effective_density_of_valence_states_at_300_K_per_cm3": 2.6e+20, "valence_top_at": "zone-boundary point k = (0, 0, 1)", "distance_to_the_next_valence_band_eV": 0.0}, "structure": {"cell": {"a": 7.142, "b": 7.239, "c": 12.899}, "sites": [["Hg", "4c", 0.25, 0.25, 0.25], ["C", "8i", 0.0964, 0.25, 0.5979], ["C", "8i", 0.1868, 0.25, 0.5022], ["N", "8i", 0.0923, 0.25, 0.4137], ["H", "8i", 0.1769, 0.25, 0.6688], ["H", "8i", 0.1622, 0.25, 0.0052], ["Cl", "8h", 0, 0.0044, 0.1749]], "relaxed_in": "r²SCAN+rVV10", "starting_structure": "a measured one from the Crystallography Open Database"}, "ground_state": {"method": "r²SCAN+rVV10", "program": "dft", "energy_above_hull_meV_per_atom": 312, "magnetic_order": "none"}, "notes_on_the_results": {"notes": ["With spin–orbit coupling the valence top is at Γ, so the holes' masses may differ from these.", "The remaining notes are on the crystal's structure and ground state.", "Its volume ends 5% smaller than in the measured structure from which it began. The calculation leaves out thermal and zero-point expansion.", "Another structure of this formula, a measured one (COD 2203719) in space group C2/m, lies 53 meV per atom below the crystal."]}, "run_times": {"this_property": ["r²SCAN+rVV10 single point with band energies, 6 runs (26 atoms, 32 k-points): from 8 s (bands at 18 k-points) to 29 s (bands at 231 k-points) on 16 vCPUs (AMD EPYC), summing to 1.8 min.", "r²SCAN+rVV10 single point with band energies (26 atoms, 32 k-points, bands at 1 k-point): 10 s on 4 vCPUs (AMD EPYC).", "BoltzTraP2, band interpolation and Boltzmann transport (26 atoms, 5 bands, 501 irreducible k-points): 19 s on 4 vCPUs (AMD EPYC).", "Together these used 31 vCPU-minutes."]}}